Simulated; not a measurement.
{"formula": "Mg4TiAu5", "space_group": "Pmmm", "property": "electric field gradients and quadrupole couplings", "method": {"name": "r²SCAN", "program": "dft", "known_error": "In our tests on 74 crystals, none a known magnet or with a U, 83 quadrupole couplings lay typically 10% from the measured ones, but small ones can be far off, and in four salts with nearly degenerate d orbitals Fe's Mössbauer splittings were mostly 1.6 to 3 times too large."}, "notes": ["Spin–orbit coupling is left out, which can move the gradients at and beside Au. In our tests it moved some heavy elements' by next to nothing, and Bi's in Bi₂Se₃ by over half.", "The gradients are those of the magnetic state, whose order, uneven filling of the orbitals or slight distortion can give a site a gradient or an asymmetry that the structure's symmetry forbids. An NQR line leaves out the hyperfine field of that order, which would split it.", "The remaining notes are on the crystal's structure and ground state.", "r²SCAN can give a metal moments that are too large, or that the real one lacks, and can choose the wrong order."], "caution": "Some of these results are doubtful; see the notes after them.", "values": {"sites": null}, "structure": {"cell": {"a": 3.198, "b": 6.441, "c": 16.885}, "sites": [["Mg", "4u", 0, 0.24, 0.2005], ["Mg", "4u", 0, 0.2529, 0.4007], ["Ti", "2m", 0, 0.2753, 0], ["Au", "1d", 0.5, 0, 0.5], ["Au", "1h", 0.5, 0.5, 0.5], ["Au", "2s", 0.5, 0, 0.0904], ["Au", "2s", 0.5, 0, 0.3047], ["Au", "2t", 0.5, 0.5, 0.1071], ["Au", "2t", 0.5, 0.5, 0.298]], "relaxed_in": "r²SCAN", "starting_structure": "a calculated one from the Alexandria database"}, "ground_state": {"method": "r²SCAN", "program": "dft", "energy_above_hull_meV_per_atom": 13, "magnetic_order": "antiferromagnetic", "kind_of_order_is_decided_in_this_method": false}, "notes_on_the_results": {"notes": ["The gradients are for atoms at rest. Vzz is the tensor's principal value of largest size, in 10²¹ V/m², and η its asymmetry. C_Q is the size of eQVzz/h, for ¹⁹⁷Au, which has spin 3/2 and Q = +547 mb (Stone, IAEA, INDC(NDS)-0833, 2021). A site's number counts its element's sites in the structure's order. None is given as a value, since a gradient at Au didn't settle.", "The gradient at Au1 didn't settle, since its Vzz of about +0.13 changes by 0.75 on a coarser mesh of k-points.", "The gradient at Au2 didn't settle, since its Vzz of about +3.69 changes by 1.36 on a coarser mesh of k-points.", "The gradient at Au3 didn't settle, since its Vzz of about +1.56 changes by 0.58 on a coarser mesh of k-points.", "The gradient at Au4 didn't settle, since its Vzz of about +3.46 changes by 1.00 on a coarser mesh of k-points.", "At Au5, Vzz = −2.74 along c and η = 0.20, so ¹⁹⁷Au has C_Q = 36.2 MHz and its NQR line at 18.2 MHz. A coarser mesh of k-points changes it by 13%.", "The gradient at Au6 didn't settle, since its Vzz of about −2.15 changes by 1.23 on a coarser mesh of k-points.", "By Löwdin's projections, Au5's d orbitals hold 9.70 electrons, and dxy + dx²−y² − (dxz + dyz)/2 − dz² is +0.01, with z along the axis of Vzz. These counts move charge from anions to cations, so they compare only between sites with like neighbours, and to about 0.03 electron. A positive imbalance makes Vzz more positive, but uneven p orbitals, which aren't counted, often outweigh it.", "Vzz at other sites: Mg1 −0.26, Mg2 +0.14, Ti +1.83.", "At another element's site that isn't called unsure, a coarser mesh of k-points may change the gradient by up to a quarter, or by 0.04 × 10²¹ V/m² where it is small.", "The remaining notes are on the crystal's structure and ground state.", "The crystal's relaxation began in space group P4/mmm with 10 atoms in the primitive cell, and didn't keep that symmetry.", "The magnetic order is undecided, since the lowest states are too close to rank with confidence.", "Against the structure on which the magnetic orders were first compared, the lowest one's relaxation shifts atoms by up to 0.16 Å."]}, "run_times": {"this_property": ["r²SCAN single point with electric field gradients, 2 runs (40 atoms, spin-polarised, 800 eV cutoff): 5.1 min (84 k-points) and 12 min (144 k-points) on 16 vCPUs (Intel Xeon).", "r²SCAN single point (40 atoms, 128 k-points, spin-polarised): 4.1 min on 16 vCPUs (Intel Xeon).", "Together these used 5.7 vCPU-hours."]}}